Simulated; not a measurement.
{"formula": "Ti2CrAu", "space_group": "P4/mmm", "property": "orbital make-up of the electronic states", "method": {"name": "r²SCAN, with Löwdin's projections of the states", "program": "our DFT code", "known_error": "In our tests on 61 crystals, our DFT code and VASP agreed within 0.05 eV on a centre and 1 point on a share nine times in ten, but another choice of orbitals often changes a share by 10 to 60% of itself, and typically moves a centre by 0.1 eV, or by 0.3 for an early metal's d and 0.7 for a metal's p."}, "notes": ["Our DFT code projects the states on free atoms' orbitals, made orthogonal by Löwdin's method, and our own script averages over energy, so counts and shares are approximate.", "A shell's centre is the mean energy of the middle 80% of its filled states, over all its element's atoms, and its marks are the means around their 10% and 90% points. Its count includes its share of the bonds, so a formally empty shell has one too.", "Energies are from the Fermi level, and states are counted down to −12 eV, or −17 for Ti 3d and Cr 3d. A shell may have gaps between its marks, so its centre is a mean and needn't be a level. Weight in a distant band can pull a mark far out, and the centre too.", "Densities of states are of both spins, and are converged to about 5%, except beside narrow peaks and in dips. Those at the Fermi level are averaged over about 0.1 eV, so beside a steep edge they take in its tail.", "The rest of the states lies in shells that aren't named, such as most elements' outer s, or in no orbital, as between the atoms. Most metals' empty p shells aren't projected on, so their neighbours' counts and shares take in part of that weight.", "These states are calculated without spin–orbit coupling, which would split Au 5d.", "The remaining notes are on the crystal's structure and ground state.", "r²SCAN puts the magnetic metals Cr, Fe and Co too low in energy beside many of their compounds, so one that has been made can seem unstable, most of all where that element is among its competing phases.", "r²SCAN can give a metal moments that are too large, or that the real one lacks, and can choose the wrong order."], "values": {"filled_shells": {"Ti 3d": {"electrons_per_atom": 2.9, "centre_eV": -1.73, "lower_mark_eV": -4.7, "upper_mark_eV": -0.4}, "Cr 3d": {"electrons_per_atom": 5.3, "centre_eV": -1.54, "lower_mark_eV": -2.8, "upper_mark_eV": -0.5}, "Au 5d": {"electrons_per_atom": 9.5, "centre_eV": -5.55, "lower_mark_eV": -6.4, "upper_mark_eV": -3.9}}, "states_at_the_fermi_level_per_eV_per_atom": 0.81, "mean_states_per_eV_per_atom_in_ranges_from_the_fermi_level": {"−1.5 to 0 eV": 1.04, "−0.3 to 0 eV": 0.81, "0 to 0.3 eV": 0.8, "0 to 1.5 eV": 0.95}, "shares_at_the_fermi_level_percent": {"Ti 3d": 53, "Cr 3d": 23, "Au 5d": 5, "the rest": 19}, "states_at_the_fermi_level_per_eV_per_atom_of_its_element": {"Ti 3d": 0.87, "Cr 3d": 0.74, "Au 5d": 0.17}}, "structure": {"cell": {"a": 3.128, "c": 6.293}, "sites": [["Ti", "2g", 0, 0, 0.2238], ["Cr", "1c", 0.5, 0.5, 0], ["Au", "1d", 0.5, 0.5, 0.5]], "relaxed_in": "r²SCAN", "starting_structure": "a calculated one from the Alexandria database"}, "ground_state": {"method": "r²SCAN", "program": "our DFT code", "energy_above_hull_meV_per_atom": 91, "magnetic_order": "ferrimagnetic"}, "notes_on_the_results": {"notes": ["Within 1.5 eV of the Fermi level the density of states, per eV and atom and averaged over about 0.1 eV, is highest (1.49) at +1.35 eV. Within 1.5 eV of the Fermi level it is lowest (0.76) at −0.30 eV."]}, "run_times": {"this_property": ["Our DFT code, r²SCAN single point with density of states (4 atoms, 726 k-points, 4,851-point k-mesh for the density of states, spin-polarised): 36 s on 4 vCPUs (AMD EPYC)."]}}